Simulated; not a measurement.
{"formula": "HgAuUTe3", "space_group": "Cmcm", "property": "magnetic ground state among collinear orders", "method": {"name": "r²SCAN+rVV10", "program": "dft", "known_error": "On compounds of Ce, Yb and the actinides in our tests, it told rightly whether a magnet has a net moment or is an antiferromagnet in 29 of 41, and gave moments to 30 of 43 that have no magnetic order. Its competing phases and elements may have used any of our builds. Put on one zero, their energies agreed within 0.13 meV per atom in nine of ten, but about one magnetic run in fifty ended in another state."}, "notes": ["The moments are spins alone, and a site's is that within a sphere whose radius is about 0.4 of its atom's shortest bond.", "A label such as Te1 counts that element's sites, in the structure's order.", "The values with spin–orbit coupling rest on a further run, with no atom moved and the spins started along c. All the others leave it out. A small change in an actinide's spin doesn't show that the coupling matters little.", "The polarisation is averaged over about 0.1 eV.", "A partly filled 5f shell has several states in r²SCAN, and a calculation can end in one that is up to 0.1 eV per atom above the lowest, with another gap and another ranking of the magnetic orders. In our tests, r²SCAN's volumes for metals with moments on uranium ran from 4% too small to 7% too large.", "The moments on uranium are the spins alone, without the orbital moment, which opposes the spin and is usually as large or larger. The real moments on uranium, and their order, may be quite different, and in many such metals they vanish.", "DFT can miss strong correlation in the 5f bands of uranium, so the real states at the Fermi level may be quite different.", "r²SCAN+rVV10 can give a metal moments that are too large, or that the real one lacks, and can choose the wrong order."], "caution": "Some of these results are doubtful; see the notes after them.", "structure": {"cell": {"a": 4.151, "b": 15.183, "c": 11.051}, "sites": [["Hg", "4c", 0, 0.2509, 0.25], ["Au", "4c", 0, 0.5286, 0.25], ["U", "4a", 0, 0, 0], ["Te", "4c", 0, 0.9055, 0.25], ["Te", "8f", 0, 0.3571, 0.5593]], "relaxed_in": "r²SCAN+rVV10", "starting_structure": "a calculated one from the Alexandria database"}, "values": {"magnetic_order": "ferromagnetic", "kind_of_order_is_decided_in_this_method": false, "net_moment_μB_per_formula_unit": 2.02, "magnetisation_T": 0.14, "site_moments_μB": {"Au": -0.04, "U": 2.18, "Te1": -0.05, "Te2": -0.08}, "spin_polarisation_at_fermi_level_percent": 14, "with_spin_orbit": {"sizes_of_spin_moments_μB": {"U": 2.0}, "net_spin_moment_μB_per_formula_unit": 1.94}, "without_it_on_the_same_k_points": {"sizes_of_spin_moments_μB": {"U": 2.19}, "net_spin_moment_μB_per_formula_unit": 2.06}, "list_of_orders": [{"order": "parallel spins", "energy_meV_per_magnetic_atom": 0}, {"order": "spins opposed in none of the U–U pairs at 4.15 Å, half at 5.53 Å and none at 7.86 Å", "energy_meV_per_magnetic_atom": 2.6}, {"order": "spins opposed in none of the U–U pairs at 4.15 Å, half at 5.53 Å and all at 7.86 Å", "energy_meV_per_magnetic_atom": 2.7}, {"order": "spins opposed in none of the U–U pairs at 4.15 Å, all at 5.53 Å and all at 7.86 Å", "energy_meV_per_magnetic_atom": 2.7}, {"order": "spins opposed in all of the U–U pairs at 4.15 Å, all at 5.53 Å and half at 7.86 Å", "energy_meV_per_magnetic_atom": 17.1}]}, "ground_state": {"method": "r²SCAN+rVV10", "program": "dft", "energy_above_hull_meV_per_atom": 89}, "notes_on_the_results": {"notes": ["By their coarse meshes of k-points, the list's energies can be several meV off.", "The magnetic order is undecided, since the lowest states are too close to rank with confidence. One of them has opposed spins and no net moment, and the values are for another.", "No state is clearly lower than this one, of those found from 16 collinear starts. The list's distances and energies, per U, are from rougher runs with fewer k-points, on the structure relaxed from parallel spins. With the two compared states relaxed and with the full k-points, the best other state lies 0.2 meV per U lower. That is so slight that parallel spins are shown by convention. The list leaves out further states, from +3.5 up."]}}